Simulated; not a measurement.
{"formula": "ZrRhGa2", "space_group": "Cmcm", "property": "optical response and colour of a metal", "method": {"name": "r²SCAN", "program": "dft", "known_error": "In our tests on 21 metals, its reflectance near 633 nm missed the measured one by 4 percentage points in the median, but by 19 to 28 in copper, TiN and AuAl₂, and in an earlier test by 38 in VN."}, "notes": ["The spectrum is that of independent particles, without local fields or spin–orbit coupling. The free electrons' damping isn't calculated, but taken as 0.1 eV. The transitions between bands are smeared by 0.1 eV, and their lifetimes, which would smooth peaks and dips, are left out.", "A reflectance is a flat surface's at normal incidence, and the colour is that of its mirror reflection in daylight. They and ε are means over polarisations. The film is free-standing and has that mean ε, and the sunlight is AM1.5G. The sphere is far smaller than the wavelength, and a value for a range is a mean over photon energy.", "The lowest plasmon is taken as the first energy at which ε₁ rises through zero with an ε₂ under 2, or under 5 if that zero is sharp. The strongest peak of energy loss can lie far higher. Over 8 eV ε₁ often grazes zero, so the plasmon can be many eV wide, and another zero could have counted. Its energy hasn't been tested against measurement."], "structure": {"cell": {"a": 4.218, "b": 9.747, "c": 6.392}, "sites": [["Zr", "4c", 0, 0.0817, 0.25], ["Rh", "4c", 0, 0.7981, 0.25], ["Ga", "8f", 0, 0.3703, 0.0492]], "relaxed_in": "r²SCAN", "starting_structure": "a calculated one from the Alexandria database"}, "values": {"unscreened_plasma_energy_of_free_electrons_eV": 4.18, "least_unscreened_plasma_energy_over_polarisations_eV": 3.19, "polarisation_of_plasmon_and_onset": "along a", "lowest_plasmon_eV": 16.96, "interband_onset_eV": null, "reflectance_percent": {"450 nm": 48, "550 nm": 46, "633 nm": 52, "650 nm": 53}, "permittivity_at_633_nm": {"ε1": 0.57, "ε2": 17}, "interband_ε2": {"0.5 eV": 30, "0.75 eV": 23, "1 eV": 21, "1.25 eV": 31, "1.5 eV": 30, "2 eV": 16, "3 eV": 14, "5 eV": 12}, "colour_CIELAB": {"L*": 74, "a*": 4, "b*": -1, "C*": 4}, "sunlight_absorbed_by_an_opaque_piece_percent": 45, "daylight_through_a_10_nm_film_percent": 27, "width_of_hyperbolic_range_eV": 0.0, "absorption_of_a_small_sphere_in_water_um2_per_um3": {"400 to 700 nm": 15, "700 to 1350 nm": 4.9}, "mean_interband_ε2_from_800_to_2500_nm": 26}, "ground_state": {"method": "r²SCAN", "program": "dft", "energy_above_hull_meV_per_atom": 15, "magnetic_order": "none"}, "notes_on_the_results": {"notes": ["The free electrons' plasma energy is 4.18 eV (4.9 along a, 4.3 along b and 3.2 along c). The plasmon is given for light polarised along a, where the crystal conducts best. That polarisation's ε₁ first rises through zero at 2.18 eV, but with an ε₂ of 10 that is too damped to count as a plasmon. The lowest zero that is sharp, or has little loss, is the plasmon at 16.96 eV.", "Up to 8 eV, the mean ε₂ of the transitions between bands has a local peak of 33 at 1.4 eV. For light polarised along a, the ε₂ of the transitions between bands is already over 1 at 0.3 eV, the lowest energy that is looked at, so no onset is given. A clear window, in which it stays under 1 just above the plasmon, is looked for only where the plasmon lies under 5 eV.", "At 633 nm, by axis, ε is −5.0 + 13i along a, 6.0 + 19i along b and 0.73 + 18i along c. Depending on the polarisation, it reflects 56% along a, 49% along b and 51% along c, a contrast of 7 points.", "The absorption of a small sphere of it in water has no strong, clear peak between 0.5 and 5 eV, but rises to 43 μm² per μm³ by 5 eV. The sphere's plasmon needs ε₁ near −3.5 and a small ε₂.", "From 2.51 eV to 4.50 eV, ε₁ is negative for one polarisation and positive for another, and that is the widest of several such stretches. But to count as hyperbolic it has to be larger in size than ε₂ in both, and no such range is 0.05 eV wide. Within that stretch it comes nearest at 2.92 eV, where ε is 3.5 + 10i along a, −4.5 + 16i along b and 3.5 + 20i along c.", "The remaining notes are on the crystal's structure and ground state.", "The crystal lies 15 meV per atom above another structure of this formula, one built by analogy with a form of ZrCoGa₂, in space group I4mm."]}, "run_times": {"this_property": ["r²SCAN single point with independent-particle optics (8 atoms, 480 k-points, 60 empty bands, k·p interpolation between the k-points): 30 min on 4 vCPUs (AMD EPYC)."]}}